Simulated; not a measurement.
{"film": "Cu", "face": "Cu(111)", "precursor": "Cu(dmap)2", "co_reactants": ["NH3"], "abbreviations": {"Hdmap": "1-dimethylamino-2-propanol, C5H13NO", "dmap": "1-dimethylamino-2-propoxide, C5H12NO"}, "about": "A calculated cycle of thermal atomic layer deposition (ALD), in growth on one face of the film itself, so it says nothing of nucleation on another material. Its values are calculated, and use a measurement only where they say so. The precursor and the process may never have been tried, and volatility wasn't calculated. * marks an adsorbed species, (g) a gas and (s) a solid. Formulas show which atoms are joined, and no multiple bonds.", "caveat": "In rev-vdW-DF2's tests of this slab with Cl, CO and an adatom, a finer k-mesh than the energies' moved an energy of adsorption by up to 0.02 eV (1.4%), a wider cell (where the site was the same) by 0.03 eV (2.2%), and more held layers by 0.04 eV (3.0%), where the percentages are of those energies' mean size.", "series": ["Thermal ALD on Cu(111) with NH3, in which the metal's precursor changes", "Thermal ALD on Cu(111) from Cu(dmap)2, in which the co-reactant changes", "Thermal ALD from Cu(dmap)2 and NH3, in which the film or its face changes"], "conditions": "Cu(dmap)2 at 10 Pa for 2 s, then NH3 at 100 Pa for 10 s, each followed by 5 s in vacuum.", "method": {"slab": "The slab was cut from the crystal at rev-vdW-DF2's lattice (a = 3.608 Å), and is 6.2 Å thick, with its lowest 50% of atoms held.", "dft": "Plane-wave PAW DFT in our DFT code. Each adsorbed fragment and each step was calculated alone on a slab about 11 to 14 Å wide. Learned potentials proposed poses and paths, and rev-vdW-DF2 gave the structures and the adsorbates' harmonic vibrations. r²SCAN+rVV10, optB88-vdW and RPBE are single points on those. optB88-vdW is close kin to rev-vdW-DF2, so their agreement shows little. RPBE has no dispersion, and can leave a molecule unbound on those structures, which acts as a false barrier to its landing, so its kinetics means little for bulky precursors.", "network": "The steps were listed by rule: the loss of each ligand, the scissions of small fragments, chosen transfers of H and of ligands, and the ways to volatile products. A step outside that list may be faster. A metal complex or silane that any of our cycles doses is taken only in the pose in which it lands, even where a step makes it on the face. Some have a form that is lower by 0.2 to about 2 eV, so such a step can be far too slow. A larger ligand breaks down only by the one or two routes that a rough search with the learned potential PET-MAD found easiest, and takes H in one order. That choice matters: for one Ru precursor, adding other cycles' carbon fragments cut the growth 7 to 600 times, and the precursor's own deposition thousands of times.", "rates": "Harmonic transition-state theory, on the adsorbates' own modes less a saddle's lowest, with those under 50 cm⁻¹ raised to that, and ideal gases with their full entropy. There's no tunnelling, and equivalent paths count once. Diffusion and a molecule's landing in its adsorbed state are assumed to have no barrier. An atom joins or leaves a solid, with no barrier, as a bare adatom. On a flat face a lone one usually lies well above the solid, so the last ligand may leave more easily at a real step or island. A metal atom can also do so with one of the face's O, as at a kink, and in a further run with one halogen. Either can give etching, which may or may not be real. Where DFT's layers of a compound film's own elements, or of Al or Zn, gather into islands, atoms also pass straight between those and the solids, which can speed etching as well as growth, though a step's values are a lone adatom's. Other atoms first have to leave theirs.", "simulation": "Our own mean-field rate equations, with 15 sites a nm² and nothing fitted to measurements, ran from the clean face for up to 100 cycles. Residues can go on building up for thousands, so even a growth that isn't marked as still changing may later fall, or stop. By-products never return, one with a metal, Si or B but no C or H leaves no faster than its vapour pressure in that functional allows (where it isn't also a reactant, and the calculated solids and 100 Pa of O2 can make it up; RPBE's is often many powers of ten above the others', and can give false etching), and the face keeps its structure. In a cycle, residues stay on top and block the face, and a solid that their chemical potentials favour is only noted. The precursor was also run by itself, on the steps that all its cycles on this face share, and once more with its metal's carbides, nitrides, oxides and phosphides free to grow and one atomic layer of the film within reach. Any carbon of its own can also become graphite, with no barrier, in a third such run, and in no other. In those three its own O, and its N except on a nitride, are crowded as its other fragments are. No other solid has a surface of its own, so the model can miss the growth of an oxide that ends a real window. The cycles ended sooner only where they repeated exactly, or were very slow to integrate. Any others are marked as still changing if their deposit varied by over 5% plus 0.005 atoms a nm² in the last 30, unless they swing. A swing's mean can depend on the time steps. Bare foreign adatoms that are under 1e-20 a site name no solid, unless the face also holds islands of them, or bare carbon chains.", "crowding": "A fragment's binding weakens as in DFT's layers of it, or of one with the same two or more atoms other than H, and steeply beyond the densest, which a small cell can make too sharp for a large ligand. Any other, and NH3, is raised by the layer's spreading pressure times its van der Waals footprint, and if it's volatile by at most its binding. Any attraction in DFT's layers is left out, unless single atoms gather into islands. A gas with a calculated vapour pressure counts as volatile above 1e-4 Pa, a sharp switch that can itself start or stop the growth. Only this cycle's own layers lend their curves, so another cycle on this face may crowd the same fragment differently. A molecule that may lie on top of the layer takes almost no room, so one that evaporates slowly can pile up past a layer. A metal complex's saddle is raised as its reactants are, and any other by the mean of its two sides. There are no hydrogen bonds between unlike species, so NH3 and H2O are hindered too much. In 5678 of our rev-vdW-DF2 calculations of a fragment or a saddle in a layer of another, made after this rule was chosen, the mean rise was 0.52 eV, and 0.80 eV by this rule, whose mean error was 0.50 eV (77% of the rises' mean size). 40% of those layers were of O, CO, Cl or F, and 75% on pure metals. A full layer can jam, since a step's products need their whole size in it, which can give a false lack of growth. Growth can be very sensitive to those sizes: making one residue 7% smaller cut one cycle's a hundredfold, and giving fragments that differ only in H their own sizes, in place of one, moved some onsets by over 200 K, in several functionals alike. The model also assumes that H crowds only H, that bare metal atoms crowd only each other, that a co-reactant's own O, N, halogen, Si, B, Al or Zn species crowd only each other (but for O beside a halide or oxide precursor), and that all the rest crowd each other. In DFT's layers those groups do crowd each other. The assumption stands in for a real layer's defects and for reactions on top of it, so the groups' amounts can add up to more than a real face holds. One further run has a single group. Where a layer was calculated in two cells, and its lone fragment binds more strongly in the wider one than in the narrower, that gain is left out, as is any smaller repulsion."}, "checks_against_measurements": ["This model missed our pass mark against published processes (70% of each outcome right, and temperatures within 50 K, better than guessing their median and 75% in order). So did an earlier version, whose cases guided its changes. It ran at its own doses, on flat faces, and is fitted to no case, but wasn't built blind to any. Growth counted, self-limited or not, at any temperature that the paper tried, unless one foreign solid stayed favoured. The figures are rev-vdW-DF2's. Its new cases are too few for a pass. Of 6 processes that grew the metal, it grew it in 3, but all of those are just old cases with one more dose. In 6 that grew an oxide or a nitride, it grew no metal, but nothing else either. For 7 precursors, its temperatures of decomposition were a mean 219 K from the published ones (42% of the absolute temperature; +162 K with its sign), or 120 K (23%; +40 K) if their carbon can become graphite, against 85 K for guessing their median. Many of the published ones are only upper bounds, and one is disputed. On the old cases, which are no test of the changes, it grew the metal in 19 of the 24 that did (RPBE in 4, and rev-vdW-DF2 in 2 if every adsorbate crowds every other), and wrongly in 3 of the 11 that didn't. It was off by 78 K (16%; +58 K) in 18 lowest reported temperatures of growth, against 47 K for guessing, and by 267 K (50%; +255 K) in 8 of decomposition, or 126 K (24%; +37 K) with graphite, against 86 K. Temperatures outside 50 to 650 °C count as those ends, and without graphite 9 of the 15 precursors didn't decompose below 650 °C. Most of the processes that grew the metal burn the ligands of Ru, Rh or Ir, and none confirms the model's growth from a chloride, or of a silicide or an aluminide.", "The model also missed our pass mark on published processes for Co, Cu, Ni, Pt, W and four nitrides, with no silicide or aluminide among them. They were listed beforehand, but the model was then changed after runs on closely related cycles, and a few weren't calculated. In rev-vdW-DF2 it grew the metal in 13 of 15 that did (7 if every adsorbate crowds every other, and 4 in RPBE), though two of those were only a Cu precursor's own decomposition. The count stayed at 13 until more of nitrogen's steps were added, which made it 14, but that came after these results had been seen, so the gain is no test. It grew the metal in just 2 of 12 more that had been set aside as poorer tests. It grew a conducting nitride in 2 of 10 that did, and only from 450 °C. Of 28 that gave an oxide, another nitride or nothing, it wrongly grew the conductor in 11 (4 with that crowding), and nothing in 14. With O₂ or O₃ as the only co-reactant, all 12 processes of Co, Cu, Ni and W really gave oxides, but it gave the metal in 7. It was off by a mean 122 K (23% of the absolute temperature; +89 K with its sign) in 11 lowest reported temperatures of growth, most of all on the nitrides, against 79 K for guessing their median. In 11 temperatures of decomposition, many only bounds and none on Cu or Ni, it was off by 264 K (51%; +264 K), or 135 K (26%; +84 K) with graphite, against 66 K. Those figures count as 650 °C the 2 that didn't grow below that, and the 7 that didn't decompose (1 with graphite).", "Against the tabulated enthalpies of 26 whole reactions of 12 precursors (halides, carbonyls and RuO₄), for each molecule of precursor, the mean absolute error was 1.57 eV (47% of the mean size) in rev-vdW-DF2, 1.59 (47%) in r²SCAN+rVV10, 1.94 (57%) in optB88-vdW and 1.76 (52%) in RPBE. Every one was too far uphill in every method, so the methods' spread doesn't show this error. VASP repeated three of them in all but RPBE, and was a further 0.05 to 0.36 eV uphill (2% to 13% of the error). In rev-vdW-DF2, 93 differences between them of over 0.3 eV (5.1 on average) were 15% off, and 95% had the right sign. So rev-vdW-DF2 missed our pass mark (0.5 eV and 15%). For 3 that burn two precursors' ligands, the mean absolute error was 5.53 eV (8.9% of the mean size) in rev-vdW-DF2, 4.46 (7.1%) in r²SCAN+rVV10, 5.67 (9.1%) in optB88-vdW and 4.88 (7.8%) in RPBE. So rev-vdW-DF2 missed our pass mark (the same).", "Against 15 barriers of small molecules on Ru, Rh, Ir and NiAl, derived from measurements (three are those of functionals that match molecular beams, one of them RPBE), the mean absolute error was 0.41 eV (46% of the mean size) in rev-vdW-DF2, 0.50 (55%) in r²SCAN+rVV10, 0.35 (39%) in optB88-vdW and 0.16 (18%) in RPBE. On average rev-vdW-DF2 put the 7 from the gas 0.56 eV (77%) too low, the 5 splittings on the surface 0.29 eV (31%) too low and the 3 recombinations 0.28 eV (22%) too high. In rev-vdW-DF2, 29 differences between them of over 0.2 eV (0.87 on average) were 58% off, and 86% had the right sign. So rev-vdW-DF2 missed our pass mark (0.2 eV and 25%, with differences under 50% off and 85% right in sign). RPBE met it. Trends between faces are barely tested. No measured case had a halogen, a precursor or a large ligand, or was on Mo or a silicide.", "Against 9 binding energies of H, O and small molecules on Ru, Rh and Ir, derived from measurements, the mean absolute error was 0.33 eV (29% of the mean size) in rev-vdW-DF2, 0.49 (43%) in r²SCAN+rVV10, 0.33 (29%) in optB88-vdW and 0.29 (25%) in RPBE. In rev-vdW-DF2, all of them were too strong. RPBE's error is mostly that of NH₃ and two alkanes, which it binds too weakly or not at all. In rev-vdW-DF2, 7 differences between them of over 0.2 eV (0.61 on average) were 25% off, and 100% had the right sign. So rev-vdW-DF2 missed our pass mark (0.2 eV and 25%, with differences under 50% off and 85% right in sign). Trends between faces are barely tested. No measured case had a halogen, a precursor or a large ligand, or was on Mo or a compound."], "this_network": {"fragments": 91, "steps": {"with a saddle": 150, "with no saddle on their lowest proposed path": 1, "with an estimated top": 1}, "layers": 17}, "how_steps_are_given": "Each functional's list is the reaction energy and the barrier (electronic, in eV), and log10 of the rate constant per second at 200, 300 and 400 °C. All are for the bare face, and count from reactants that lie apart, so crowding changes them. A rate is the constant times each reactant's coverage, and a landing's is for one site at its dose's pressure. The bonds and the prefactor are rev-vdW-DF2's, and the prefactor goes with the electronic barrier at 300 °C. The lists of fastest steps rank only scissions, chosen transfers and desorption, and not additions or most other reverse steps, which may be faster.", "cycle": {"simulation": "rev-vdW-DF2's at 50 °C", "outcome": "unlimited growth", "its last cycle's balance for each Cu atom, to two figures, without traces but with side reactions, which an endless supply of gas can make huge": "Cu(dmap)2(g) → Cu(s) + 0.32 Hdmap(g) + 1.7 CH3N(CH3)CH2C(CH3)O(g) + 0.68 H2(g)", "route": "One closed route along that cycle's net flows, for one unit of Cu. Others run beside it, so its net reaction needn't be the balance. On balance this route takes up no NH3.", "net": {"reaction": "Cu(dmap)2(g) → Cu(s) + 2 CH3N(CH3)CH2C(CH3)O(g) + H2(g)", "electronic energy, and free energy at 200, 300 and 400 °C with each gas at 1 bar, in eV": {"rev-vdW-DF2": [0.31, -1.78, -2.15, -2.52], "r²SCAN+rVV10": [0.69, -1.4, -1.77, -2.14], "optB88-vdW": [0.39, -1.7, -2.07, -2.44], "RPBE": [-0.35, -2.44, -2.81, -3.18]}, "agreement": "The functionals agree on the sign at 300 °C, where they differ by up to 1.04 eV, or 47% of its mean size.", "by_other_methods": {"about": "Enthalpy at 298 K, partly from measurement. The gases and the solid's free atoms are in each method, in Gaussians, with rev-vdW-DF2's vibrations. The atoms condense by their elements' measured enthalpies of sublimation (CRC Handbook, 2000), and a compound forms from its elements in rev-vdW-DF2. It has no spin–orbit coupling, whose lowering of a heavy atom would put deposition further downhill. No rate or simulation uses it. Against the tabulated enthalpies of 12 reductions of gaseous halides and oxides by H₂, the mean absolute error was 0.46 eV (20% of the mean size) in ωB97M-V, 0.55 (23%) in ωB97M(2) and 0.35 (15%) in CCSD(T). So ωB97M-V missed our pass mark (0.5 eV and 15%). On the 26 reactions by which the slabs' methods were checked, the mean absolute error was 0.72 eV (21% of the mean size) in ωB97M-V, 0.85 (25%) in ωB97M(2) and 0.32 (9.4%) in CCSD(T). On the 3 that burn ligands, the mean absolute error was 1.68 eV (2.7% of the mean size) in ωB97M-V, 1.68 (2.7%) in ωB97M(2) and 0.32 (2.1%) in CCSD(T) (on the 1 that gave a value). No scored case had Rh or Ir.", "enthalpy_at_25_°C_eV": {"ωB97M-V": 0.3, "ωB97M(2)": 0.35}}}, "doses": [{"dose": "Cu(dmap)2", "sum": "Cu(dmap)2(g) → Cu(s) + 2 CH3N(CH3)CH2C(CH3)O(g) + H2(g)", "steps": [{"step": "Cu(dmap)2(g) → Cu(dmap)2*", "rev-vdW-DF2": [-2.25, 0.0, 3.7, 3.7, 3.6], "r²SCAN+rVV10": [-2.65, 0.0, 3.7, 3.7, 3.6], "optB88-vdW": [-2.51, 0.0, 3.7, 3.7, 3.6], "RPBE": [0.02, 0.02, -2.1, -1.9, -1.8]}, {"step": "Cu(dmap)2* → Cu(CH3N(CH3)CH2C(CH3)O)(dmap)* + H*", "times": "2", "rev-vdW-DF2": [0.14, 0.81, 6.4, 7.6, 8.5], "r²SCAN+rVV10": [0.08, 0.78, 6.6, 7.8, 8.7], "optB88-vdW": [0.21, 0.86, 5.8, 7.1, 8.1], "RPBE": [-0.06, 0.95, 4.8, 6.4, 7.4], "bonds_at_the_saddle": "C–H 1.72 Å", "log10_prefactor": 14.7}, {"step": "Cu(CH3N(CH3)CH2C(CH3)O)(dmap)* → Cu(dmap)* + CH3N(CH3)CH2C(CH3)O*", "times": "2", "note": "Its lowest proposed path had no saddle. Any further barrier is the height of a pose on that path over the lowest one.", "rev-vdW-DF2": [0.1, 0.14, 11.6, 11.9, 12.1], "r²SCAN+rVV10": [0.0, 0.1, 12.1, 12.5, 12.7], "optB88-vdW": [0.13, 0.13, 11.3, 11.6, 11.9], "RPBE": [0.32, 0.37, 9.3, 10.0, 10.5], "log10_prefactor": 13.2}, {"step": "Cu(dmap)* → Cu* + dmap*", "rev-vdW-DF2": [0.28, 0.6, 7.0, 8.0, 8.8], "r²SCAN+rVV10": [0.29, 0.63, 6.6, 7.7, 8.5], "optB88-vdW": [0.26, 0.57, 7.2, 8.2, 8.9], "RPBE": [0.52, 0.63, 6.7, 7.8, 8.5], "bonds_at_the_saddle": "Cu–N 3.01 Å", "log10_prefactor": 13.3}, {"step": "Cu(dmap)* + dmap* → Cu(dmap)2*", "rev-vdW-DF2": [0.47, 0.73, 5.4, 6.7, 7.6], "r²SCAN+rVV10": [0.74, 0.88, 3.7, 5.3, 6.5], "optB88-vdW": [0.4, 0.66, 6.1, 7.3, 8.1], "RPBE": [0.17, 0.76, 5.1, 6.4, 7.4], "bonds_at_the_saddle": "Cu–O 2.57 Å", "log10_prefactor": 13.1}, {"step": "CH3N(CH3)CH2C(CH3)O* → CH3N(CH3)CH2C(CH3)O(g)", "times": "2", "rev-vdW-DF2": [0.86, 0.86, 9.5, 10.9, 11.9], "r²SCAN+rVV10": [1.2, 1.2, 5.9, 8.0, 9.4], "optB88-vdW": [1.0, 1.0, 8.0, 9.7, 10.9], "RPBE": [-0.52, 0.0, 13.0, 13.1, 13.1], "log10_prefactor": 18.5}, {"step": "2 H* → H2*", "rev-vdW-DF2": [0.37, 0.91, 4.5, 6.2, 7.4], "r²SCAN+rVV10": [0.67, 1.01, 3.6, 5.4, 6.7], "optB88-vdW": [0.27, 0.94, 4.3, 6.0, 7.2], "RPBE": [0.19, 0.94, 4.3, 6.0, 7.2], "bonds_at_the_saddle": "H–H 1.00 Å", "log10_prefactor": 14.2}, {"step": "H2* → H2(g)", "rev-vdW-DF2": [0.04, 0.04, 11.2, 11.1, 11.0], "r²SCAN+rVV10": [0.05, 0.05, 11.1, 11.1, 11.0], "optB88-vdW": [0.05, 0.05, 11.1, 11.0, 11.0], "RPBE": [-0.02, 0.0, 11.9, 11.6, 11.5], "log10_prefactor": 11.4}, {"step": "Cu* → Cu(s)", "reaction_energy_eV": {"rev-vdW-DF2": -0.81, "r²SCAN+rVV10": -0.97, "optB88-vdW": -0.76, "RPBE": -0.7}}]}]}, "competing_reactions": {"fastest_steps_of_each_reactant_and_ligand": {"Cu(dmap)2*": [{"step": "Cu(dmap)2* → Cu(dmap)* + dmap*", "rev-vdW-DF2": [-0.47, 0.26, 9.4, 9.9, 10.2], "r²SCAN+rVV10": [-0.74, 0.14, 10.6, 10.9, 11.1], "optB88-vdW": [-0.4, 0.27, 9.3, 9.8, 10.2], "RPBE": [-0.17, 0.59, 5.8, 6.9, 7.7], "bonds_at_the_saddle": "Cu–O 2.57 Å", "log10_prefactor": 12.1}, {"step": "Cu(dmap)2* → Cu(CH3N(CH3)CH2C(CH3)O)(dmap)* + H*", "values": "as above"}, {"step": "Cu(dmap)2* + H* → Cu(dmap)* + Hdmap*", "note": "Its top is the highest of several saddles.", "rev-vdW-DF2": [-0.18, 0.75, 6.0, 7.3, 8.2], "r²SCAN+rVV10": [-0.1, 0.9, 4.3, 5.9, 7.1], "optB88-vdW": [-0.13, 0.77, 5.6, 7.0, 8.0], "RPBE": [-0.28, 0.86, 4.8, 6.3, 7.4], "bonds_at_the_saddle": "Cu–O 1.95 Å, O–H 1.49 Å", "log10_prefactor": 13.8}, {"step": "Cu(dmap)2* → Cu(dmap)2(g)", "rev-vdW-DF2": [2.25, 2.25, -5.4, -1.3, 1.5], "r²SCAN+rVV10": [2.65, 2.65, -9.7, -4.8, -1.5], "optB88-vdW": [2.51, 2.51, -8.2, -3.6, -0.4], "RPBE": [-0.02, 0.0, 13.0, 13.1, 13.1], "log10_prefactor": 18.4}], "NH3*": [{"step": "NH3* → NH3(g)", "rev-vdW-DF2": [0.68, 0.68, 8.7, 9.7, 10.4], "r²SCAN+rVV10": [0.82, 0.82, 7.1, 8.4, 9.3], "optB88-vdW": [0.68, 0.68, 8.6, 9.6, 10.3], "RPBE": [0.22, 0.22, 13.0, 13.1, 13.1], "log10_prefactor": 15.6}, {"step": "NH3* + N* → NH2* + NH*", "rev-vdW-DF2": [-0.7, 0.43, 8.9, 9.4, 9.7], "r²SCAN+rVV10": [-0.82, 0.46, 8.5, 9.1, 9.5], "optB88-vdW": [-0.7, 0.44, 8.8, 9.3, 9.7], "RPBE": [-0.56, 0.49, 8.2, 8.8, 9.3], "bonds_at_the_saddle": "N–H 1.20 Å, N–H 1.45 Å", "log10_prefactor": 13.2}, {"step": "NH3* + O* → NH2* + OH*", "rev-vdW-DF2": [-0.02, 0.52, 8.2, 9.1, 9.7], "r²SCAN+rVV10": [-0.14, 0.48, 8.6, 9.3, 9.9], "optB88-vdW": [-0.01, 0.5, 8.4, 9.2, 9.8], "RPBE": [0.13, 0.55, 7.8, 8.7, 9.4], "bonds_at_the_saddle": "N–H 2.49 Å, H–O 0.98 Å", "log10_prefactor": 13.6}, {"step": "NH3* → NH2* + H*", "rev-vdW-DF2": [0.54, 1.65, -2.7, -0.1, 1.8], "r²SCAN+rVV10": [0.36, 1.64, -2.7, 0.0, 1.9], "optB88-vdW": [0.57, 1.69, -3.2, -0.4, 1.5], "RPBE": [0.71, 1.77, -4.1, -1.2, 0.9], "bonds_at_the_saddle": "N–H 1.67 Å", "log10_prefactor": 14.4}], "dmap*": [{"step": "dmap* → CH3N(CH3)CH2C(CH3)O* + H*", "rev-vdW-DF2": [0.72, 1.18, 2.8, 4.7, 6.1], "r²SCAN+rVV10": [0.82, 1.28, 1.8, 3.8, 5.3], "optB88-vdW": [0.74, 1.22, 2.4, 4.4, 5.8], "RPBE": [0.42, 1.1, 3.7, 5.4, 6.7], "bonds_at_the_saddle": "C–H 1.68 Å", "log10_prefactor": 15.1}, {"step": "dmap* + NH3* → Hdmap* + NH2*", "rev-vdW-DF2": [0.84, 0.91, 3.1, 4.6, 5.7], "r²SCAN+rVV10": [1.0, 1.03, 1.8, 3.6, 4.8], "optB88-vdW": [0.84, 0.9, 3.2, 4.7, 5.7], "RPBE": [0.59, 0.85, 3.7, 5.1, 6.1], "bonds_at_the_saddle": "N–H 1.63 Å, O–H 1.04 Å", "log10_prefactor": 12.6}]}, "the_precursor_alone": {"about": "One dose and purge of the precursor on the clean face at 400 °C, in rev-vdW-DF2's simulation.", "gases_given_off_less_taken_up_per_nm2": {"CH3N(CH3)CH2C(CH3)O(g)": 250000, "Cu(dmap)2(g)": -120000, "H2(g)": 120000, "Hdmap(g)": 360}, "left_on_each_nm2": {}, "one_of_its_routes": "Cu(dmap)2(g) → Cu(s) + 2 CH3N(CH3)CH2C(CH3)O(g) + H2(g)", "steps": [{"step": "Cu(dmap)2(g) → Cu(dmap)2*", "values": "as above"}, {"step": "Cu(dmap)2* → Cu(dmap)* + dmap*", "values": "as above"}, {"step": "Cu(dmap)* → Cu* + dmap*", "values": "as above"}, {"step": "dmap* → CH3N(CH3)CH2C(CH3)O* + H*", "times": "2", "values": "as above"}, {"step": "CH3N(CH3)CH2C(CH3)O* → CH3N(CH3)CH2C(CH3)O(g)", "times": "2", "values": "as above"}, {"step": "2 H* → H2*", "values": "as above"}, {"step": "H2* → H2(g)", "values": "as above"}, {"step": "Cu* → Cu(s)", "values": "as above"}]}, "by_thermodynamics": {"about": "Each reactant's most favourable overall reaction by itself or with the film, whatever its rate, among the calculated solids and this network's gases, by rev-vdW-DF2's free energy at 300 °C.", "Cu(dmap)2": {"reaction": "Cu(dmap)2(g) → Cu(s) + 3 C(s) + CO2(g) + N2(g) + 6 CH4(g)", "electronic energy, and free energy at 200, 300 and 400 °C with each gas at 1 bar, in eV": {"rev-vdW-DF2": [-3.91, -9.41, -10.43, -11.43], "r²SCAN+rVV10": [-3.74, -9.24, -10.25, -11.26], "optB88-vdW": [-3.98, -9.49, -10.5, -11.51], "RPBE": [-5.63, -11.13, -12.14, -13.15]}, "agreement": "The functionals agree on the sign at 300 °C, where they differ by up to 1.89 eV, or 17% of its mean size."}, "NH3": {"reaction": "NH3(g) → 3/2 H2(g) + 1/2 N2(g)", "electronic energy, and free energy at 200, 300 and 400 °C with each gas at 1 bar, in eV": {"rev-vdW-DF2": [0.84, -0.01, -0.12, -0.24], "r²SCAN+rVV10": [0.99, 0.14, 0.03, -0.09], "optB88-vdW": [0.77, -0.08, -0.19, -0.31], "RPBE": [0.8, -0.05, -0.16, -0.28]}, "agreement": "The functionals disagree on the sign at 300 °C, where they differ by up to 0.22 eV, or 176% of its mean size."}}, "decomposition_in_the_gas": {"method": "Single points in Gaussian bases in our DFT code, on PBE0-D3(BJ) structures, for the single steps that a search with the learned potential OrbMol-v2 found likeliest. Saddles have transition-state theory's rates, and bonds that break without one a ceiling, from rejoining at every collision. The rates are for 10 Pa of the vapour in 100 Pa of N2, and are forward ones alone, so less is lost where the products rejoin. Surfaces, chains and routes of several steps aren't counted, and can be far faster. Against 5 measured rates of silanes' and aluminium alkyls' eliminations at high pressure, the rates were off by a mean factor of 18.1 in ωB97M-V, 19.8 in PBE0-D3(BJ) and 86.0 in r²SCAN-D4. As free-energy barriers, in ωB97M-V, 8 differences between them of over 0.2 eV (0.68 on average) were 29% off, and 100% had the right sign. So ωB97M-V missed our pass mark (tenfold, with differences under 50% off and 85% right in sign). No transition metal's rate was checked, nor the slowing at low pressure. These rates aren't in the simulation.", "Cu(dmap)2": {"fastest_at_400_°C": "Cu(dmap)2 → CuH(dmap) + CH3N(CH3)CH2C(CH3)O", "log10 of the calculated channels' forward rate per second at 200, 300 and 400 °C": {"ωB97M-V": [-3.4, -0.4, 1.7], "PBE0-D3(BJ)": [-2.5, 0.4, 2.4], "r²SCAN-D4": [-1.3, 1.3, 3.2], "ωB97M(2)": [-3.2, -0.2, 1.9]}}, "NH3": {"fastest_at_400_°C": "NH3 → NH2 + H", "log10 of a ceiling on the calculated channels' forward rate per second at 200, 300 and 400 °C": {"ωB97M-V": [-38.2, -29.6, -23.6], "PBE0-D3(BJ)": [-36.8, -28.6, -22.7], "r²SCAN-D4": [-36.3, -28.1, -22.3], "ωB97M(2)": [-38.4, -29.8, -23.8], "CCSD(T)": [-37.9, -29.4, -23.5]}}}}, "simulated_growth": {"about": "Simulated every 25 °C. Growth is the metal's atoms a nm² in the last cycle, and counts from 0.15. It's unlimited, as in chemical vapour deposition, if it's over 30 or if a dose of the precursor by itself still deposits over a quarter as much after 200 to 1,900 s of it, on the shared steps, which lack any traps or routes that this cycle's add. That deposit may then still be changing, by tenfold or more. What one reactant deposits otherwise is named at about that share, and etching is a net loss of the metal. Such rates assume an endless supply of gas. Self-limited growth needn't be saturated, since the cycle may clear the residues that stop a reactant by itself. A window is where growth is self-limited, the metal's share of the deposit is within 9 at.% of the film's, the precursor doesn't go on depositing with its residues, and no foreign solid is named. One is named only if it's favoured at the end of every dose (in unlimited growth, of the precursor's), among the elements and the incomplete set of compounds, nearly all binary, that were calculated. The face also has to hold over one atom a nm² of each of its foreign elements, even if only in whole ligands, so a solid may be favoured within a window too. Of several, the one that gains most for each of its atoms is named, though another may be more stable. All four functionals put every checked deposition from a halide, a carbonyl or RuO4 too far uphill, by about half of its enthalpy's mean size, so a lack of growth, or etching, may be false even where they agree.", "doubt": "Published ALD with this precursor runs at 80 to 175 °C, so any deposition by itself there, and the unlimited growth that follows from it, are probably false. As the precursor lands, a ligand already lets go of much of its hold on the metal, so its binding includes that, and its first barriers aren't those of the whole molecule. Whether a search finds such a form is partly chance, and can make similar precursors' binding differ by over 2 eV. The precursor's carbon has no sink in the model's main runs, so any that stays shuts the face, and limits the growth by assumption. A lack of deposition by the precursor alone, or a window's upper end, is therefore no sign that it's stable. In the other limit, if its carbon can also become graphite with no barrier, which may be too easy, the precursor alone first goes on depositing at 50 °C in rev-vdW-DF2. Only bare C atoms and chains become graphite, so any other fragments can jam the face, and delay that by over 100 K.", "rev-vdW-DF2": {"outcomes": {"50 to 650 °C": "unlimited growth"}, "°C": [100, 150, 200, 250, 300, 350, 400], "Cu in a cycle": [1000, 2500, 14000, 65000, 130000, 130000, 120000], "Cu from the precursor alone, with no sink for its carbon": [1000, 2500, 14000, 65000, 130000, 130000, 120000], "Cu from the precursor alone, if its residues can form solids, and its carbon graphite, with no barrier": [1000, 2500, 14000, 65000, 130000, 130000, 120000], "C left in broken ligands by its first dose": [0, 0, 0, 0, 0, 0, 0]}, "r²SCAN+rVV10": {"outcomes": {"50 to 325 °C": "unlimited growth", "350 to 625 °C": "unlimited growth, with solid C favoured", "650 °C": "unlimited growth"}, "°C": [100, 150, 200, 250, 300, 350, 400], "Cu in a cycle": [330, 680, 5400, 22000, 82000, 130000, 120000], "Cu from the precursor alone, with no sink for its carbon": [330, 760, 5400, 22000, 82000, 130000, 120000], "Cu from the precursor alone, if its residues can form solids, and its carbon graphite, with no barrier": [330, 760, 5400, 22000, 82000, 130000, 120000], "C left in broken ligands by its first dose": [0, 0.13, 0.042, 0.024, 0.014, 0.0089, 0.43]}, "optB88-vdW": {"outcomes": {"50 to 650 °C": "unlimited growth"}, "°C": [100, 150, 200, 250, 300, 350, 400], "Cu in a cycle": [88, 910, 8300, 38000, 120000, 130000, 120000], "Cu from the precursor alone, with no sink for its carbon": [88, 910, 8300, 38000, 120000, 130000, 120000], "Cu from the precursor alone, if its residues can form solids, and its carbon graphite, with no barrier": [88, 910, 8300, 38000, 120000, 130000, 120000], "C left in broken ligands by its first dose": [0, 0, 0, 0, 0, 0, 0]}, "RPBE": {"outcomes": {"50 to 650 °C": "no growth of Cu"}, "°C": [100, 150, 200, 250, 300, 350, 400], "Cu in a cycle": [0, 0, 0, 0, 0, 0, 0], "Cu from the precursor alone, with no sink for its carbon": [0, 0, 0, 0, 0, 0, 0], "Cu from the precursor alone, if its residues can form solids, and its carbon graphite, with no barrier": [0, 0, 0, 0, 0, 0, 0], "C left in broken ligands by its first dose": [0, 0, 0, 0, 0, 0, 0], "at_400_°C_where_the_cycles_give_no_growth": {"left_on_each_nm2": {}, "most_limiting_step": "Cu(dmap)2* → Cu(dmap)* + dmap*, in the dose and purge of Cu(dmap)2. Its barrier on the bare face is 0.59 eV. Made ten times faster both ways, it raises the growth a few cycles later from 2.9e-06 to 2.1e-05, the most of 22 tried that pile up no residue. Over the last 20 of 200 more cycles the mean growth is 2.1e-05 with that haste, and 2.9e-06 without."}}, "rev-vdW-DF2, if every adsorbate crowds every other": {"50 to 650 °C": "unlimited growth"}}, "one_simulated_cycle": {"about": "Cycle 100 of rev-vdW-DF2's simulation at 50 °C, on each nm². Only the largest amounts are given.", "doses": [{"dose": "Cu(dmap)2", "gases_given_off_less_taken_up": {"CH3N(CH3)CH2C(CH3)O(g)": 2600, "Cu(dmap)2(g)": -1600, "H2(g)": 1100, "Hdmap(g)": 490, "NH3(g)": 0.18}, "left_after_its_purge": {"NH*": 2.5, "dmap*": 2.0, "H*": 0.86}}, {"dose": "NH3", "gases_given_off_less_taken_up": {"Hdmap(g)": 0.38, "H2(g)": 0.37, "NH3(g)": -0.18, "CH3N(CH3)CH2C(CH3)O(g)": 0.18}, "left_after_its_purge": {"NH*": 2.7, "dmap*": 1.5, "H*": 0.28}}]}, "simulated_window_up_to_400_°C": {"rev-vdW-DF2": "none", "r²SCAN+rVV10": "none", "optB88-vdW": "none", "RPBE": "none", "agreement": "No functional has one.", "rev-vdW-DF2, if every adsorbate crowds every other": "none"}}